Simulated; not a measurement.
{"series": "on several surfaces: first SiH₂(NEt₂)₂ binds at X–H and loses NEt₂ as HNEt₂; and in this step H₂O replaces the grafted group's NEt₂ with OH, releasing HNEt₂", "what_changes": "the surface", "about": "These values are gathered from the members' own records, and the series may have further members that aren't given here. A pair of members is compared in the methods that have both. The methods disagree on it if two put it in opposite orders, each by more than any stated margin, and it's otherwise too close to tell if one is within that margin. Signs are counted likewise. A percentage is null where the mean size is within the margin. Agreement between methods doesn't show that they're right.", "quantities": [{"quantity": "the barrier from the lowest earlier minimum on the surface to the saddle, in eV", "methods_and_checks": [{"for": ["amorphous InGaZnO₄ with 6.9 OH per nm²", "amorphous SiO₂ with 4.1 OH per nm²", "hydroxylated monoclinic HfO₂(-111), with 2.3 terminal OH and 2.3 bridging OH per nm²"], "about": "Plane-wave PAW DFT on slabs in the DFT code, with no zero-point terms. A learned potential proposed the structures, r²SCAN+rVV10 converged them, and any other method is a single point on those. This sort of step missed our check against measurements. Against 4 measured apparent activation energies, of silanes with silica's OH and of water with Al–CH₃, with zero-point terms added, r²SCAN+rVV10 was off by 0.27 eV on average (31% of their mean size), and too low in 2. On the same structures the error was 0.26 eV (30%) in HSE06-D3(BJ), 0.28 eV (33%) in rev-vdW-DF2, 0.48 eV (56%) in RPBE. Of 5 differences over 0.3 eV between those cases, r²SCAN+rVV10 had the right sign in 3, and was off by 0.45 eV (55%) on average. One reference was measured in supercritical CO₂, and one is our slope through two measured rates. No barrier of a metal precursor, or on a nitride, was checked. As a rough test of energies, one molecule's ligand exchanges in r²SCAN+rVV10 released this share of a whole cycle's measured heat, which includes the film's condensation: 72% for Al₂O₃. RPBE has no dispersion term, so can put a state that dispersion binds, as it does a large adsorbed molecule, far too high. The methods' agreement is therefore also counted without it."}, {"for": ["α-cristobalite SiO₂(101) with 4.9 single silanols per nm²"], "about": "Plane-wave PAW DFT on slabs in the DFT code, with no zero-point terms. A learned potential proposed the structures, r²SCAN+rVV10 converged them, and any other method is a single point on those. This sort of step missed our check against measurements. Against 4 measured apparent activation energies, of silanes with silica's OH and of water with Al–CH₃, with zero-point terms added, r²SCAN+rVV10 was off by 0.27 eV on average (31% of their mean size), and too low in 2. On the same structures the error was 0.26 eV (30%) in HSE06-D3(BJ), 0.28 eV (33%) in rev-vdW-DF2, 0.48 eV (56%) in RPBE. Of 5 differences over 0.3 eV between those cases, r²SCAN+rVV10 had the right sign in 3, and was off by 0.45 eV (55%) on average. One reference was measured in supercritical CO₂, and one is our slope through two measured rates. No barrier of a metal precursor, or on a nitride, was checked. As a rough test of energies, one molecule's ligand exchanges in r²SCAN+rVV10 released this share of a whole cycle's measured heat, which includes the film's condensation: 72% for Al₂O₃. RPBE has no dispersion term, so can put a state that dispersion binds, as it does a large adsorbed molecule, far too high. The methods' agreement is therefore also counted without it. A value “on a cluster” is a hybrid's on the slab, corrected to the named method on a cluster that is cut from it, and so isn't independent of that hybrid's."}], "members": [{"member": "amorphous InGaZnO₄ with 6.9 OH per nm²", "note": "Its own record lists a doubt. It lies at whichever site of one amorphous patch its own search chose, so a difference from another member can be that of their sites.", "r²SCAN+rVV10": 0.73, "HSE06-D3(BJ)": 0.87, "rev-vdW-DF2": 0.67, "RPBE": 0.73, "ωB97M-V": 0.83}, {"member": "amorphous SiO₂ with 4.1 OH per nm²", "note": "No path was found."}, {"member": "hydroxylated monoclinic HfO₂(-111), with 2.3 terminal OH and 2.3 bridging OH per nm²", "note": "Its own record lists a doubt. It counts from the gas bound at another site.", "r²SCAN+rVV10": 0.88, "HSE06-D3(BJ)": 0.99, "rev-vdW-DF2": 0.67, "RPBE": 0.39, "ωB97M-V": 0.8}, {"member": "α-cristobalite SiO₂(101) with 4.9 single silanols per nm²", "note": "Only a part of the step has a saddle."}], "agreement": {"margin": 0.03, "all methods but RPBE": {"on_each_member's_sign": {"agree": 2, "disagree": 0}, "on_each_pair's_order": {"agree": 0, "disagree": 0, "too_close_to_tell": 1}}, "all methods": {"on_each_member's_sign": {"agree": 2, "disagree": 0}, "on_each_pair's_order": {"agree": 0, "disagree": 1}}, "HSE06-D3(BJ) against r²SCAN+rVV10": {"on_each_member's_sign": {"agree": 2, "disagree": 0}, "on_each_pair's_order": {"agree": 1, "disagree": 0}, "mean_difference": 0.125, "mean_absolute_difference_as_percent_of_the_mean_size": 15.5, "mean_absolute_difference_in_changes_between_members_as_percent_of_their_mean_size": 20.0}, "rev-vdW-DF2 against r²SCAN+rVV10": {"on_each_member's_sign": {"agree": 2, "disagree": 0}, "on_each_pair's_order": {"agree": 0, "disagree": 0, "too_close_to_tell": 1}, "mean_difference": -0.135, "mean_absolute_difference_as_percent_of_the_mean_size": 16.8, "mean_absolute_difference_in_changes_between_members_as_percent_of_their_mean_size": 100.0}, "ωB97M-V against r²SCAN+rVV10": {"on_each_member's_sign": {"agree": 2, "disagree": 0}, "on_each_pair's_order": {"agree": 0, "disagree": 0, "too_close_to_tell": 1}, "mean_difference": 0.01, "mean_absolute_difference_as_percent_of_the_mean_size": 11.2, "mean_absolute_difference_in_changes_between_members_as_percent_of_their_mean_size": 120.0}, "RPBE against r²SCAN+rVV10": {"on_each_member's_sign": {"agree": 2, "disagree": 0}, "on_each_pair's_order": {"agree": 0, "disagree": 1}, "mean_difference": -0.245, "mean_absolute_difference_as_percent_of_the_mean_size": 30.4, "mean_absolute_difference_in_changes_between_members_as_percent_of_their_mean_size": 326.7}}}, {"quantity": "the largest rise on the whole way from the reactants to the products, any desorption included, in eV", "methods_and_checks": [{"for": ["amorphous InGaZnO₄ with 6.9 OH per nm²", "amorphous SiO₂ with 4.1 OH per nm²", "hydroxylated monoclinic HfO₂(-111), with 2.3 terminal OH and 2.3 bridging OH per nm²"], "about": "Plane-wave PAW DFT on slabs in the DFT code, with no zero-point terms. A learned potential proposed the structures, r²SCAN+rVV10 converged them, and any other method is a single point on those. This sort of step missed our check against measurements. Against 4 measured apparent activation energies, of silanes with silica's OH and of water with Al–CH₃, with zero-point terms added, r²SCAN+rVV10 was off by 0.27 eV on average (31% of their mean size), and too low in 2. On the same structures the error was 0.26 eV (30%) in HSE06-D3(BJ), 0.28 eV (33%) in rev-vdW-DF2, 0.48 eV (56%) in RPBE. Of 5 differences over 0.3 eV between those cases, r²SCAN+rVV10 had the right sign in 3, and was off by 0.45 eV (55%) on average. One reference was measured in supercritical CO₂, and one is our slope through two measured rates. No barrier of a metal precursor, or on a nitride, was checked. As a rough test of energies, one molecule's ligand exchanges in r²SCAN+rVV10 released this share of a whole cycle's measured heat, which includes the film's condensation: 72% for Al₂O₃. RPBE has no dispersion term, so can put a state that dispersion binds, as it does a large adsorbed molecule, far too high. The methods' agreement is therefore also counted without it."}, {"for": ["α-cristobalite SiO₂(101) with 4.9 single silanols per nm²"], "about": "Plane-wave PAW DFT on slabs in the DFT code, with no zero-point terms. A learned potential proposed the structures, r²SCAN+rVV10 converged them, and any other method is a single point on those. This sort of step missed our check against measurements. Against 4 measured apparent activation energies, of silanes with silica's OH and of water with Al–CH₃, with zero-point terms added, r²SCAN+rVV10 was off by 0.27 eV on average (31% of their mean size), and too low in 2. On the same structures the error was 0.26 eV (30%) in HSE06-D3(BJ), 0.28 eV (33%) in rev-vdW-DF2, 0.48 eV (56%) in RPBE. Of 5 differences over 0.3 eV between those cases, r²SCAN+rVV10 had the right sign in 3, and was off by 0.45 eV (55%) on average. One reference was measured in supercritical CO₂, and one is our slope through two measured rates. No barrier of a metal precursor, or on a nitride, was checked. As a rough test of energies, one molecule's ligand exchanges in r²SCAN+rVV10 released this share of a whole cycle's measured heat, which includes the film's condensation: 72% for Al₂O₃. RPBE has no dispersion term, so can put a state that dispersion binds, as it does a large adsorbed molecule, far too high. The methods' agreement is therefore also counted without it. A value “on a cluster” is a hybrid's on the slab, corrected to the named method on a cluster that is cut from it, and so isn't independent of that hybrid's."}], "members": [{"member": "amorphous InGaZnO₄ with 6.9 OH per nm²", "note": "Its own record lists a doubt. It lies at whichever site of one amorphous patch its own search chose, so a difference from another member can be that of their sites.", "r²SCAN+rVV10": 0.76, "HSE06-D3(BJ)": 0.87, "rev-vdW-DF2": 0.68, "RPBE": 0.73, "ωB97M-V": 0.83}, {"member": "amorphous SiO₂ with 4.1 OH per nm²", "note": "No path was found."}, {"member": "hydroxylated monoclinic HfO₂(-111), with 2.3 terminal OH and 2.3 bridging OH per nm²", "note": "Its own record lists a doubt. It counts from the gas bound at another site.", "r²SCAN+rVV10": 0.95, "HSE06-D3(BJ)": 1.03, "rev-vdW-DF2": 0.67, "RPBE": 0.39, "ωB97M-V": 0.9}, {"member": "α-cristobalite SiO₂(101) with 4.9 single silanols per nm²", "note": "Its own record lists a doubt.", "r²SCAN+rVV10": 0.88, "CCSD(T) on a cluster": 0.85, "HSE06-D3(BJ)": 0.9, "rev-vdW-DF2": 0.86, "RPBE": 0.75, "ωB97M-V": 0.85}], "agreement": {"margin": 0.03, "all methods but RPBE and CCSD(T) on a cluster": {"on_each_member's_sign": {"agree": 3, "disagree": 0}, "on_each_pair's_order": {"agree": 0, "disagree": 1, "too_close_to_tell": 2}}, "all methods": {"on_each_member's_sign": {"agree": 3, "disagree": 0}, "on_each_pair's_order": {"agree": 0, "disagree": 2, "too_close_to_tell": 1}}, "HSE06-D3(BJ) against r²SCAN+rVV10": {"on_each_member's_sign": {"agree": 3, "disagree": 0}, "on_each_pair's_order": {"agree": 2, "disagree": 0, "too_close_to_tell": 1}, "mean_difference": 0.07, "mean_absolute_difference_as_percent_of_the_mean_size": 8.1, "mean_absolute_difference_in_changes_between_members_as_percent_of_their_mean_size": 47.4}, "rev-vdW-DF2 against r²SCAN+rVV10": {"on_each_member's_sign": {"agree": 3, "disagree": 0}, "on_each_pair's_order": {"agree": 1, "disagree": 1, "too_close_to_tell": 1}, "mean_difference": -0.127, "mean_absolute_difference_as_percent_of_the_mean_size": 14.7, "mean_absolute_difference_in_changes_between_members_as_percent_of_their_mean_size": 136.8}, "ωB97M-V against r²SCAN+rVV10": {"on_each_member's_sign": {"agree": 3, "disagree": 0}, "on_each_pair's_order": {"agree": 2, "disagree": 0, "too_close_to_tell": 1}, "mean_difference": -0.00333, "mean_absolute_difference_as_percent_of_the_mean_size": 5.8, "mean_absolute_difference_in_changes_between_members_as_percent_of_their_mean_size": 63.2}, "RPBE against r²SCAN+rVV10": {"on_each_member's_sign": {"agree": 3, "disagree": 0}, "on_each_pair's_order": {"agree": 0, "disagree": 2, "too_close_to_tell": 1}, "mean_difference": -0.24, "mean_absolute_difference_as_percent_of_the_mean_size": 27.8, "mean_absolute_difference_in_changes_between_members_as_percent_of_their_mean_size": 278.9}}}, {"quantity": "the saddle's energy from the gas, in eV", "methods_and_checks": [{"for": ["amorphous InGaZnO₄ with 6.9 OH per nm²", "amorphous SiO₂ with 4.1 OH per nm²", "hydroxylated monoclinic HfO₂(-111), with 2.3 terminal OH and 2.3 bridging OH per nm²"], "about": "Plane-wave PAW DFT on slabs in the DFT code, with no zero-point terms. A learned potential proposed the structures, r²SCAN+rVV10 converged them, and any other method is a single point on those. This sort of step missed our check against measurements. Against 4 measured apparent activation energies, of silanes with silica's OH and of water with Al–CH₃, with zero-point terms added, r²SCAN+rVV10 was off by 0.27 eV on average (31% of their mean size), and too low in 2. On the same structures the error was 0.26 eV (30%) in HSE06-D3(BJ), 0.28 eV (33%) in rev-vdW-DF2, 0.48 eV (56%) in RPBE. Of 5 differences over 0.3 eV between those cases, r²SCAN+rVV10 had the right sign in 3, and was off by 0.45 eV (55%) on average. One reference was measured in supercritical CO₂, and one is our slope through two measured rates. No barrier of a metal precursor, or on a nitride, was checked. As a rough test of energies, one molecule's ligand exchanges in r²SCAN+rVV10 released this share of a whole cycle's measured heat, which includes the film's condensation: 72% for Al₂O₃. RPBE has no dispersion term, so can put a state that dispersion binds, as it does a large adsorbed molecule, far too high. The methods' agreement is therefore also counted without it."}, {"for": ["α-cristobalite SiO₂(101) with 4.9 single silanols per nm²"], "about": "Plane-wave PAW DFT on slabs in the DFT code, with no zero-point terms. A learned potential proposed the structures, r²SCAN+rVV10 converged them, and any other method is a single point on those. This sort of step missed our check against measurements. Against 4 measured apparent activation energies, of silanes with silica's OH and of water with Al–CH₃, with zero-point terms added, r²SCAN+rVV10 was off by 0.27 eV on average (31% of their mean size), and too low in 2. On the same structures the error was 0.26 eV (30%) in HSE06-D3(BJ), 0.28 eV (33%) in rev-vdW-DF2, 0.48 eV (56%) in RPBE. Of 5 differences over 0.3 eV between those cases, r²SCAN+rVV10 had the right sign in 3, and was off by 0.45 eV (55%) on average. One reference was measured in supercritical CO₂, and one is our slope through two measured rates. No barrier of a metal precursor, or on a nitride, was checked. As a rough test of energies, one molecule's ligand exchanges in r²SCAN+rVV10 released this share of a whole cycle's measured heat, which includes the film's condensation: 72% for Al₂O₃. RPBE has no dispersion term, so can put a state that dispersion binds, as it does a large adsorbed molecule, far too high. The methods' agreement is therefore also counted without it. A value “on a cluster” is a hybrid's on the slab, corrected to the named method on a cluster that is cut from it, and so isn't independent of that hybrid's."}], "members": [{"member": "amorphous InGaZnO₄ with 6.9 OH per nm²", "note": "Its own record lists a doubt. It lies at whichever site of one amorphous patch its own search chose, so a difference from another member can be that of their sites.", "r²SCAN+rVV10": -0.11, "HSE06-D3(BJ)": 0.07, "rev-vdW-DF2": -0.09, "RPBE": 0.41, "ωB97M-V": 0.05}, {"member": "amorphous SiO₂ with 4.1 OH per nm²", "note": "No path was found."}, {"member": "hydroxylated monoclinic HfO₂(-111), with 2.3 terminal OH and 2.3 bridging OH per nm²", "note": "Its own record lists a doubt.", "r²SCAN+rVV10": -0.53, "HSE06-D3(BJ)": -0.38, "rev-vdW-DF2": -0.45, "RPBE": -0.07, "ωB97M-V": -0.48}, {"member": "α-cristobalite SiO₂(101) with 4.9 single silanols per nm²", "note": "Only a part of the step has a saddle."}], "agreement": {"margin": 0.03, "all methods but RPBE": {"on_each_member's_sign": {"agree": 1, "disagree": 1}, "on_each_pair's_order": {"agree": 1, "disagree": 0}}, "all methods": {"on_each_member's_sign": {"agree": 1, "disagree": 1}, "on_each_pair's_order": {"agree": 1, "disagree": 0}}, "HSE06-D3(BJ) against r²SCAN+rVV10": {"on_each_member's_sign": {"agree": 1, "disagree": 1}, "on_each_pair's_order": {"agree": 1, "disagree": 0}, "mean_difference": 0.165, "mean_absolute_difference_as_percent_of_the_mean_size": 51.6, "mean_absolute_difference_in_changes_between_members_as_percent_of_their_mean_size": 7.1}, "rev-vdW-DF2 against r²SCAN+rVV10": {"on_each_member's_sign": {"agree": 2, "disagree": 0}, "on_each_pair's_order": {"agree": 1, "disagree": 0}, "mean_difference": 0.05, "mean_absolute_difference_as_percent_of_the_mean_size": 15.6, "mean_absolute_difference_in_changes_between_members_as_percent_of_their_mean_size": 14.3}, "ωB97M-V against r²SCAN+rVV10": {"on_each_member's_sign": {"agree": 1, "disagree": 1}, "on_each_pair's_order": {"agree": 1, "disagree": 0}, "mean_difference": 0.105, "mean_absolute_difference_as_percent_of_the_mean_size": 32.8, "mean_absolute_difference_in_changes_between_members_as_percent_of_their_mean_size": 26.2}, "RPBE against r²SCAN+rVV10": {"on_each_member's_sign": {"agree": 1, "disagree": 1}, "on_each_pair's_order": {"agree": 1, "disagree": 0}, "mean_difference": 0.49, "mean_absolute_difference_as_percent_of_the_mean_size": 153.1, "mean_absolute_difference_in_changes_between_members_as_percent_of_their_mean_size": 14.3}}}, {"quantity": "the adsorption energy, in eV", "methods_and_checks": [{"for": ["amorphous InGaZnO₄ with 6.9 OH per nm²", "amorphous SiO₂ with 4.1 OH per nm²", "hydroxylated monoclinic HfO₂(-111), with 2.3 terminal OH and 2.3 bridging OH per nm²"], "about": "Plane-wave PAW DFT on slabs in the DFT code, with no zero-point terms. A learned potential proposed the structures, r²SCAN+rVV10 converged them, and any other method is a single point on those. This sort of step missed our check against measurements. Against 4 measured apparent activation energies, of silanes with silica's OH and of water with Al–CH₃, with zero-point terms added, r²SCAN+rVV10 was off by 0.27 eV on average (31% of their mean size), and too low in 2. On the same structures the error was 0.26 eV (30%) in HSE06-D3(BJ), 0.28 eV (33%) in rev-vdW-DF2, 0.48 eV (56%) in RPBE. Of 5 differences over 0.3 eV between those cases, r²SCAN+rVV10 had the right sign in 3, and was off by 0.45 eV (55%) on average. One reference was measured in supercritical CO₂, and one is our slope through two measured rates. No barrier of a metal precursor, or on a nitride, was checked. As a rough test of energies, one molecule's ligand exchanges in r²SCAN+rVV10 released this share of a whole cycle's measured heat, which includes the film's condensation: 72% for Al₂O₃. RPBE has no dispersion term, so can put a state that dispersion binds, as it does a large adsorbed molecule, far too high. The methods' agreement is therefore also counted without it."}, {"for": ["α-cristobalite SiO₂(101) with 4.9 single silanols per nm²"], "about": "Plane-wave PAW DFT on slabs in the DFT code, with no zero-point terms. A learned potential proposed the structures, r²SCAN+rVV10 converged them, and any other method is a single point on those. This sort of step missed our check against measurements. Against 4 measured apparent activation energies, of silanes with silica's OH and of water with Al–CH₃, with zero-point terms added, r²SCAN+rVV10 was off by 0.27 eV on average (31% of their mean size), and too low in 2. On the same structures the error was 0.26 eV (30%) in HSE06-D3(BJ), 0.28 eV (33%) in rev-vdW-DF2, 0.48 eV (56%) in RPBE. Of 5 differences over 0.3 eV between those cases, r²SCAN+rVV10 had the right sign in 3, and was off by 0.45 eV (55%) on average. One reference was measured in supercritical CO₂, and one is our slope through two measured rates. No barrier of a metal precursor, or on a nitride, was checked. As a rough test of energies, one molecule's ligand exchanges in r²SCAN+rVV10 released this share of a whole cycle's measured heat, which includes the film's condensation: 72% for Al₂O₃. RPBE has no dispersion term, so can put a state that dispersion binds, as it does a large adsorbed molecule, far too high. The methods' agreement is therefore also counted without it. A value “on a cluster” is a hybrid's on the slab, corrected to the named method on a cluster that is cut from it, and so isn't independent of that hybrid's."}], "members": [{"member": "amorphous InGaZnO₄ with 6.9 OH per nm²", "note": "Its own record lists a doubt. It lies at whichever site of one amorphous patch its own search chose, so a difference from another member can be that of their sites.", "r²SCAN+rVV10": -0.84, "HSE06-D3(BJ)": -0.8, "rev-vdW-DF2": -0.76, "RPBE": -0.32, "ωB97M-V": -0.78}, {"member": "amorphous SiO₂ with 4.1 OH per nm²", "note": "It lies at whichever site of one amorphous patch its own search chose, so a difference from another member can be that of their sites.", "r²SCAN+rVV10": -0.44, "HSE06-D3(BJ)": -0.4, "rev-vdW-DF2": -0.39, "RPBE": -0.13, "ωB97M-V": -0.37}, {"member": "hydroxylated monoclinic HfO₂(-111), with 2.3 terminal OH and 2.3 bridging OH per nm²", "note": "Its own record lists a doubt.", "r²SCAN+rVV10": -1.4, "HSE06-D3(BJ)": -1.36, "rev-vdW-DF2": -1.12, "RPBE": -0.46, "ωB97M-V": -1.28}, {"member": "α-cristobalite SiO₂(101) with 4.9 single silanols per nm²", "note": "Its own record lists a doubt.", "r²SCAN+rVV10": -0.71, "CCSD(T) on a cluster": -0.64, "HSE06-D3(BJ)": -0.7, "rev-vdW-DF2": -0.64, "RPBE": -0.33, "ωB97M-V": -0.64}], "agreement": {"margin": 0.03, "all methods but RPBE and CCSD(T) on a cluster": {"on_each_member's_sign": {"agree": 4, "disagree": 0}, "on_each_pair's_order": {"agree": 6, "disagree": 0}}, "all methods": {"on_each_member's_sign": {"agree": 4, "disagree": 0}, "on_each_pair's_order": {"agree": 5, "disagree": 0, "too_close_to_tell": 1}}, "HSE06-D3(BJ) against r²SCAN+rVV10": {"on_each_member's_sign": {"agree": 4, "disagree": 0}, "on_each_pair's_order": {"agree": 6, "disagree": 0}, "mean_difference": 0.0325, "mean_absolute_difference_as_percent_of_the_mean_size": 3.8, "mean_absolute_difference_in_changes_between_members_as_percent_of_their_mean_size": 3.0}, "rev-vdW-DF2 against r²SCAN+rVV10": {"on_each_member's_sign": {"agree": 4, "disagree": 0}, "on_each_pair's_order": {"agree": 6, "disagree": 0}, "mean_difference": 0.12, "mean_absolute_difference_as_percent_of_the_mean_size": 14.2, "mean_absolute_difference_in_changes_between_members_as_percent_of_their_mean_size": 23.3}, "ωB97M-V against r²SCAN+rVV10": {"on_each_member's_sign": {"agree": 4, "disagree": 0}, "on_each_pair's_order": {"agree": 6, "disagree": 0}, "mean_difference": 0.08, "mean_absolute_difference_as_percent_of_the_mean_size": 9.4, "mean_absolute_difference_in_changes_between_members_as_percent_of_their_mean_size": 6.0}, "RPBE against r²SCAN+rVV10": {"on_each_member's_sign": {"agree": 4, "disagree": 0}, "on_each_pair's_order": {"agree": 5, "disagree": 0, "too_close_to_tell": 1}, "mean_difference": 0.537, "mean_absolute_difference_as_percent_of_the_mean_size": 63.4, "mean_absolute_difference_in_changes_between_members_as_percent_of_their_mean_size": 67.4}}}, {"quantity": "the reaction energy, in eV", "methods_and_checks": [{"for": ["amorphous InGaZnO₄ with 6.9 OH per nm²", "amorphous SiO₂ with 4.1 OH per nm²", "hydroxylated monoclinic HfO₂(-111), with 2.3 terminal OH and 2.3 bridging OH per nm²"], "about": "Plane-wave PAW DFT on slabs in the DFT code, with no zero-point terms. A learned potential proposed the structures, r²SCAN+rVV10 converged them, and any other method is a single point on those. This sort of step missed our check against measurements. Against 4 measured apparent activation energies, of silanes with silica's OH and of water with Al–CH₃, with zero-point terms added, r²SCAN+rVV10 was off by 0.27 eV on average (31% of their mean size), and too low in 2. On the same structures the error was 0.26 eV (30%) in HSE06-D3(BJ), 0.28 eV (33%) in rev-vdW-DF2, 0.48 eV (56%) in RPBE. Of 5 differences over 0.3 eV between those cases, r²SCAN+rVV10 had the right sign in 3, and was off by 0.45 eV (55%) on average. One reference was measured in supercritical CO₂, and one is our slope through two measured rates. No barrier of a metal precursor, or on a nitride, was checked. As a rough test of energies, one molecule's ligand exchanges in r²SCAN+rVV10 released this share of a whole cycle's measured heat, which includes the film's condensation: 72% for Al₂O₃. RPBE has no dispersion term, so can put a state that dispersion binds, as it does a large adsorbed molecule, far too high. The methods' agreement is therefore also counted without it."}, {"for": ["α-cristobalite SiO₂(101) with 4.9 single silanols per nm²"], "about": "Plane-wave PAW DFT on slabs in the DFT code, with no zero-point terms. A learned potential proposed the structures, r²SCAN+rVV10 converged them, and any other method is a single point on those. This sort of step missed our check against measurements. Against 4 measured apparent activation energies, of silanes with silica's OH and of water with Al–CH₃, with zero-point terms added, r²SCAN+rVV10 was off by 0.27 eV on average (31% of their mean size), and too low in 2. On the same structures the error was 0.26 eV (30%) in HSE06-D3(BJ), 0.28 eV (33%) in rev-vdW-DF2, 0.48 eV (56%) in RPBE. Of 5 differences over 0.3 eV between those cases, r²SCAN+rVV10 had the right sign in 3, and was off by 0.45 eV (55%) on average. One reference was measured in supercritical CO₂, and one is our slope through two measured rates. No barrier of a metal precursor, or on a nitride, was checked. As a rough test of energies, one molecule's ligand exchanges in r²SCAN+rVV10 released this share of a whole cycle's measured heat, which includes the film's condensation: 72% for Al₂O₃. RPBE has no dispersion term, so can put a state that dispersion binds, as it does a large adsorbed molecule, far too high. The methods' agreement is therefore also counted without it. A value “on a cluster” is a hybrid's on the slab, corrected to the named method on a cluster that is cut from it, and so isn't independent of that hybrid's."}], "members": [{"member": "amorphous InGaZnO₄ with 6.9 OH per nm²", "note": "Its own record lists a doubt. In RPBE another of its products lies lower. It lies at whichever site of one amorphous patch its own search chose, so a difference from another member can be that of their sites.", "r²SCAN+rVV10": -0.49, "HSE06-D3(BJ)": -0.4, "rev-vdW-DF2": -0.42, "RPBE": -0.85, "ωB97M-V": -0.41}, {"member": "amorphous SiO₂ with 4.1 OH per nm²", "note": "It lies at whichever site of one amorphous patch its own search chose, so a difference from another member can be that of their sites.", "r²SCAN+rVV10": -0.27, "HSE06-D3(BJ)": -0.22, "rev-vdW-DF2": -0.23, "RPBE": -0.82, "ωB97M-V": -0.25}, {"member": "hydroxylated monoclinic HfO₂(-111), with 2.3 terminal OH and 2.3 bridging OH per nm²", "note": "Its own record lists a doubt. In RPBE another of its products lies lower.", "r²SCAN+rVV10": -0.7, "HSE06-D3(BJ)": -0.62, "rev-vdW-DF2": -0.56, "RPBE": -1.23, "ωB97M-V": -0.52}, {"member": "α-cristobalite SiO₂(101) with 4.9 single silanols per nm²", "note": "Its own record lists a doubt.", "r²SCAN+rVV10": -0.49, "HSE06-D3(BJ)": -0.45, "rev-vdW-DF2": -0.43, "RPBE": -0.91, "ωB97M-V": -0.47}], "agreement": {"margin": 0.03, "all methods but RPBE": {"on_each_member's_sign": {"agree": 4, "disagree": 0}, "on_each_pair's_order": {"agree": 5, "disagree": 0, "too_close_to_tell": 1}}, "all methods": {"on_each_member's_sign": {"agree": 4, "disagree": 0}, "on_each_pair's_order": {"agree": 4, "disagree": 0, "too_close_to_tell": 2}}, "HSE06-D3(BJ) against r²SCAN+rVV10": {"on_each_member's_sign": {"agree": 4, "disagree": 0}, "on_each_pair's_order": {"agree": 5, "disagree": 0, "too_close_to_tell": 1}, "mean_difference": 0.065, "mean_absolute_difference_as_percent_of_the_mean_size": 13.3, "mean_absolute_difference_in_changes_between_members_as_percent_of_their_mean_size": 14.0}, "rev-vdW-DF2 against r²SCAN+rVV10": {"on_each_member's_sign": {"agree": 4, "disagree": 0}, "on_each_pair's_order": {"agree": 5, "disagree": 0, "too_close_to_tell": 1}, "mean_difference": 0.0775, "mean_absolute_difference_as_percent_of_the_mean_size": 15.9, "mean_absolute_difference_in_changes_between_members_as_percent_of_their_mean_size": 24.0}, "ωB97M-V against r²SCAN+rVV10": {"on_each_member's_sign": {"agree": 4, "disagree": 0}, "on_each_pair's_order": {"agree": 5, "disagree": 0, "too_close_to_tell": 1}, "mean_difference": 0.075, "mean_absolute_difference_as_percent_of_the_mean_size": 15.4, "mean_absolute_difference_in_changes_between_members_as_percent_of_their_mean_size": 41.9}, "RPBE against r²SCAN+rVV10": {"on_each_member's_sign": {"agree": 4, "disagree": 0}, "on_each_pair's_order": {"agree": 4, "disagree": 0, "too_close_to_tell": 2}, "mean_difference": -0.465, "mean_absolute_difference_as_percent_of_the_mean_size": 95.4, "mean_absolute_difference_in_changes_between_members_as_percent_of_their_mean_size": 52.7}}}]}